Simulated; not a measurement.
{"formula": "Y3Ga4Ge2", "space_group": "C2/m", "property": "electric field gradients and quadrupole couplings", "method": {"name": "r²SCAN", "program": "dft", "known_error": "In our tests on 74 crystals, 83 quadrupole couplings of various elements lay typically 10% from the measured ones, and within 25% four times in five, though small ones can be far off."}, "notes": ["The gradients are for atoms at rest. Vzz is the tensor's principal value of largest size. A coupling is the size of eQVzz/h, for the isotope's tabulated quadrupole moment Q (Stone, IAEA, INDC(NDS)-0833, 2021). A site's number counts its element's sites in the structure's order."], "caution": "Some of these results are doubtful; see the notes after them.", "values": {"sites": {"Y1": {"Vzz_1e21_V_per_m2": 3.32, "asymmetry": 0.64}, "Y2": {"Vzz_1e21_V_per_m2": 2.48, "asymmetry": 0.2}, "Ga1": {"Vzz_1e21_V_per_m2": 2.35, "asymmetry": 0.83, "Vzz_axis": "along b", "isotope": "69Ga", "quadrupole_coupling_size_MHz": 9.71, "highest_NQR_line_MHz": 5.38}, "Ga2": {"Vzz_1e21_V_per_m2": -2.45, "asymmetry": 0.78, "Vzz_axis": "along b", "isotope": "69Ga", "quadrupole_coupling_size_MHz": 10.1, "highest_NQR_line_MHz": 5.56}, "Ge": {"Vzz_1e21_V_per_m2": -2.17, "asymmetry": 0.26, "isotope": "73Ge", "quadrupole_coupling_size_MHz": 10.3, "highest_NQR_line_MHz": 1.7}}}, "structure": {"cell": {"a": 11.056, "b": 4.132, "c": 8.299, "beta": 99.7}, "sites": [["Y", "2a", 0, 0, 0], ["Y", "4i", 0.333, 0, 0.3325], ["Ga", "4i", 0.0298, 0, 0.3659], ["Ga", "4i", 0.2965, 0, 0.9662], ["Ge", "4i", 0.3687, 0, 0.7023]], "relaxed_in": "r²SCAN", "starting_structure": "a calculated one from the Alexandria database"}, "ground_state": {"method": "r²SCAN", "program": "dft", "energy_above_hull_meV_per_atom": 1, "magnetic_order": "none"}, "notes_on_the_results": {"notes": ["By Löwdin's projections, Ga1's p orbital along the axis of Vzz holds 0.71 electrons, and the two across it 0.82 each on average; Ga2's p orbital along the axis of Vzz holds 0.80 electrons, and the two across it 0.80 each on average. These counts move charge from anions to cations, so they compare only between sites with like neighbours, and to about 0.03 electron. In our tests an imbalance of under 0.2 electron followed the gradient poorly.", "At Y1, Y2 and Ge, a coarser mesh of k-points may change the gradient by up to a quarter, or by 0.04 × 10²¹ V/m² where it is small.", "Where the asymmetry is near 1, Vzz's sign and axis say little."]}, "run_times": {"this_property": ["r²SCAN single point with electric field gradients, 2 runs (9 atoms): 21 s (1,176 k-points) and 36 s (2,430 k-points) on 16 vCPUs (AMD EPYC).", "r²SCAN single point (9 atoms, 480 k-points): 13 s on 16 vCPUs (AMD EPYC).", "Together these used 19 vCPU-minutes."]}}